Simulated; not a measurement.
{"property": "capture of carriers at a defect's level", "host": "zinc-blende InP", "formula": "InP", "space_group": "F-43m", "defect": "Tc on a site of In", "symbol": "Tc_In", "level": "(+2/+1)", "series": ["Capture at the levels of Tc_In in zinc-blende InP", "Capture at the (+2/+1) level of Tc_In in zinc-blende InP, alone and with a neighbouring defect", "Capture at the (+2/+1) level of defects on a site of In in zinc-blende InP", "Capture at the (+2/+1) level of Tc on a cation's site, in several hosts"], "method": "Every value is calculated by DFT, and not measured, in our plane-wave PAW DFT code. Each is under its method's name: the screened hybrid HSE06; DD-r²SCAN, which is r²SCAN with a share of 1/ε∞ = 0.103 of unscreened exact exchange; the middle-range hybrid HISS; or plain r²SCAN, whose gap is too narrow. The cell has 216 sites, on r²SCAN's lattice, with one mean-value k-point and smooth cutoffs centred on 330 eV (HSE06 and HISS) and 480 eV (DD-r²SCAN and r²SCAN). Each charge's start came from a search of many sites, shapes and spins in r²SCAN and HSE06. HSE06 relaxed those starts. To find two states that a downhill path joins, one charge's structure is then given the other charge and relaxed. Each method relaxed both states at those spins, and followed each along the line through the minima, with closed shells kept unpolarised. Lower electronic states were searched for at both minima's structures, and not at the other points. The points take a looser SCF tolerance than the default, which moved a test's energy by under 0.2 meV. Where the carrier leaves its orbital on the defect, the difference of the two curves is extended as a straight line. Levels have Kumagai and Oba's correction (Phys. Rev. B 89, 195205), and count from that method's own band edges. The ions beyond the cell are added, as a second vibration that a point charge displaces, to the relaxation energies, Huang–Rhys factors, light, barriers and cross-sections. Cross-sections follow Alkauskas, Yan and Van de Walle (Phys. Rev. B 90, 075202), on each method's anharmonic curves. All take HSE06's electron–phonon coupling with the bands within 26 meV of the edge, uncorrected for the cell's charge, and a point charge's Sommerfeld factor at HSE06's harmonic mean mass. That analysis is by our own code. There is no spin–orbit coupling, dispersion term, vibrational entropy or narrowing of the gap by vibrations.", "lab_check": {"result": "This kind missed most of the marks that were set before it was compared with measurements. Only its levels passed. The figures are HSE06's, mostly for Si, Ge and GaN, and no gate oxide or silicon nitride was checked.", "levels": "Passed in HSE06 and DD-r²SCAN, and missed in the other two. 55 of 57 were found, and missed by 0.13 eV on average (10% of the gap), and by up to 0.67. DD-r²SCAN's missed by 0.13, HISS's by 0.18 and r²SCAN's by 0.28. Differences within a host missed by 0.14 eV, which is 90% of their mean size, though those over 0.2 eV had the right sign in 93% of pairs. The only three in oxides (Ga₂O₃ and ZnO) were all about 0.4 eV too shallow (34 to 71% of their depth). HSE06's gaps of GaN and AlN are 8% too narrow, and the other hybrids' 5 to 16% too wide. Oxides' gaps may be further off.", "relaxation_energies": "Missed. 20 were too large by 0.17 eV on average (53% of the measured mean), as an offset and not a factor, and the other hybrids' were larger still. In GaN about 0.07 eV of that comes from how the measured ones are defined. Changes within a host were good to 28%, and those over 0.1 eV had the right sign in 96% of pairs. Ten phonon energies were 37% too low, largely as they leave out the ions beyond the cell.", "light": "Missed. All 16 energies were too low, by 0.45 eV on average (17%; DD-r²SCAN's missed by 12% and HISS's by 11%) and by up to 1.3 in ZnO, though changes over 0.2 eV within a host all had the right sign. Ten widths in GaN were within 11% on average, but their order was unreliable.", "cross_sections": "Missed badly. 30 of 44 got a value. The 16 that release under three times their relaxation energy were off by a median factor of 10, and by up to 10⁵. The other 14 were off by a median factor of about 6,000, and by up to 10¹⁰ or more, nearly all too low, as were all 7 at attractive centres.", "barriers": "Missed. The cross-sections' own had a value for only 11, which missed by 0.02 eV on average, or as much as their size. Of the 16 classical barriers on the curves, 8 were under 0.1 eV, and the rest were 0.12 to 2.3 eV. So a high barrier or a small cross-section here doesn't show that the real capture is slow."}, "known_error": "A random sample, of 69 levels of 25 defects, was repeated in HSE06 in a cell about twice as large, at one k-point. In gaps over 2 eV the levels moved by 0.3% of the gap on average, the relaxation energies by 1.5% of their mean and the barriers by 5% of theirs. In narrower gaps those were 1.3%, 7% and 27%, the last mostly in a few cases. Cross-sections typically moved under twofold, but at worst by over 10⁵ (in Ge). By the later, fuller set of those repeats, about one in nine distances between the minima, and one in seven Huang–Rhys factors, moved by 10% or more. Searching 26 crossings in all coordinates changed their barriers by about 20% of their mean, and lowered 5 by over 0.1 eV. In a small cell, VASP's HSE06 repeated 172 sums of the two relaxation energies to 0.3% of their mean in the wider gaps, and to 0.5% in the narrower. In one more it ended in another electronic state, and was 55% higher. A barrier that rests on an extended curve is rough. Searching 47 defects again, with three times the random moves, found a state that was over 0.1 eV lower at 5 of their 154 stable charges (3%), all in oxides.", "definitions": "Q is the mass-weighted distance along the straight line from the higher charge's minimum (x = 0) to the lower's (x = 1). A charge's relaxation energy is its energy at the other's structure above its own minimum. Its phonon energy is from the cell's curvature along Q about that minimum, and its Huang–Rhys factor counts the phonons in its relaxation. A barrier on the curves is the least classical energy at which the two states meet, with the carrier at its band's edge. Tunnelling or a crossing off the line can make a real activation energy far lower, and a repulsive centre's field adds to it. Marcus's is (released − λ)²/4λ, for the mean relaxation energy λ, where the two are within twofold. A capture is inverted if it releases more than the final charge's relaxation energy. Light's energies are vertical ones, between the level and that band's edge. They're given where they lie in the gap and both charges keep the carrier on the defect, and don't show that it glows. A width is at half height, for a Gaussian. It takes one vibration along the line for all those in the cell, and so is narrower than they would give wherever soft and stiff ones both take part. A cross-section is for direct capture by many phonons alone, into one final structure, and is the coefficient over √(3kT/m), with the density-of-states mass. It leaves out capture through excited or hydrogen-like states, other vibrations, Auger capture and light, so a real one can be far larger. The carrier is taken to be in its band, though many oxides trap holes by themselves. A host's atom between the sites, with an empty site beside it, has sometimes just swung aside by about 1 Å, with its bonds whole. A small v is a vacancy.", "notes_with_values_in_HSE06_unless_they_name_another_method": ["Some of these results are doubtful; see the notes after them."], "band_gap_eV": {"HSE06": 1.35, "DD-r²SCAN": 1.48, "HISS": 1.73, "r²SCAN": 1.03}, "level_above_valence_band_eV": {"HSE06": 0.03, "DD-r²SCAN": 0.14, "HISS": 0.06, "r²SCAN": -0.03}, "distance_between_the_minima_u½Å": {"HSE06": 1.44, "DD-r²SCAN": 1.41, "HISS": 1.53, "r²SCAN": 1.29}, "longest_move_of_an_atom_Å": {"HSE06": 0.04, "DD-r²SCAN": 0.04, "HISS": 0.04, "r²SCAN": 0.03}, "part_of_each_relaxation_energy_from_ions_beyond_the_cell_eV": 0.03, "states": [{"charge": 2, "net_spin_μB": 2, "structure_in_HSE06": "One Tc lies on a 4-fold site of In, with 4 P at 2.30 to 2.31 Å.", "relaxation_energy_eV": {"HSE06": 0.11, "DD-r²SCAN": 0.1, "HISS": 0.12, "r²SCAN": 0.08}, "phonon_energy_meV": {"HSE06": 18, "DD-r²SCAN": 17, "HISS": 18, "r²SCAN": 17}, "Huang_Rhys_factor": {"HSE06": 5.2, "DD-r²SCAN": 4.9, "HISS": 5.9, "r²SCAN": 4.0}}, {"charge": 1, "net_spin_μB": 1, "structure_in_HSE06": "One Tc lies on a 4-fold site of In, with 4 P at 2.32 Å.", "relaxation_energy_eV": {"HSE06": 0.11, "DD-r²SCAN": 0.1, "HISS": 0.13, "r²SCAN": 0.09}, "phonon_energy_meV": {"HSE06": 19, "DD-r²SCAN": 18, "HISS": 19, "r²SCAN": 18}, "Huang_Rhys_factor": {"HSE06": 5.1, "DD-r²SCAN": 4.9, "HISS": 5.9, "r²SCAN": 4.1}}], "electron_capture": {"reaction": "Tc_In(+2) + e⁻ → Tc_In(+1)", "centre": "attractive", "energy_released_eV": {"HSE06": 1.32, "DD-r²SCAN": 1.34, "HISS": 1.67, "r²SCAN": 1.06}, "barrier_rests_on_an_extended_curve_in": "HSE06, HISS and r²SCAN", "barrier_on_the_curves_eV": {"HSE06": "over 2.5", "DD-r²SCAN": "over 2.5", "HISS": "over 2.5", "r²SCAN": 2.15}, "Marcus's_barrier_eV": {"HSE06": "over 2.5", "DD-r²SCAN": "over 2.5", "HISS": "over 2.5", "r²SCAN": "over 2.5"}, "emitted_light_eV": {"HSE06": 1.21, "DD-r²SCAN": 1.24, "HISS": 1.54, "r²SCAN": 0.97}, "its_width_at_0_K_eV": {"HSE06": 0.12, "DD-r²SCAN": 0.12, "HISS": 0.13, "r²SCAN": 0.11}, "absorbed_light_that_frees_the_carrier_eV": {"DD-r²SCAN": 1.44}, "doubts_on_the_cross_section": "In HSE06 the capture releases over three times its relaxation energy, where one vibration gives far too little, and other routes usually take over. The coupling along the line is very weak, as it is where symmetry forbids it, so other vibrations, or a band just past the edge, may carry the capture. The coupling is that of one of several orbitals of nearly the same energy, so the carrier's own may differ. An attractive centre often captures much faster through its hydrogen-like states.", "direct_multiphonon_cross_section_at_300_K_cm²": {"HSE06": "under 1e-24", "DD-r²SCAN": "under 1e-24", "HISS": "under 1e-24", "r²SCAN": "under 1e-24"}, "in_HSE06": {"coupling_eV_per_u½Å": 0.0, "coupling_taken_at": "Tc_In(+1)", "Sommerfeld_factor_at_300_K": 7.3}}, "hole_capture": {"reaction": "Tc_In(+1) + h⁺ → Tc_In(+2)", "centre": "repulsive", "energy_released_eV": {"HSE06": 0.03, "DD-r²SCAN": 0.14, "HISS": 0.06, "r²SCAN": -0.03}, "barrier_on_the_curves_eV": {"HSE06": 0.01, "DD-r²SCAN": 0.0, "HISS": 0.01, "r²SCAN": 0.04}, "Marcus's_barrier_eV": {"HSE06": 0.01, "DD-r²SCAN": 0.0, "HISS": 0.01, "r²SCAN": 0.04}, "absorbed_light_that_frees_the_carrier_eV": {"HSE06": 0.14, "DD-r²SCAN": 0.24, "HISS": 0.19, "r²SCAN": 0.06}, "doubts_on_the_cross_section": "The coupling along the line is very weak, as it is where symmetry forbids it, so other vibrations, or a band just past the edge, may carry the capture. The coupling is that of one of several orbitals of nearly the same energy, so the carrier's own may differ.", "direct_multiphonon_cross_section_at_300_K_cm²": {"HSE06": 5.6e-20, "DD-r²SCAN": 2.2e-19, "HISS": 8.7e-20}, "its_range_among_the_hybrids_in_decades": 0.6, "in_HSE06": {"coupling_eV_per_u½Å": 0.0002, "coupling_taken_at": "Tc_In(+2)", "Sommerfeld_factor_at_300_K": 0.081, "coefficient_at_300_K_cm³_per_s": 7.9e-13, "cross_section_cm²": {"150 K": 3e-20, "450 K": 6.9e-20}, "its_activation_energy_near_300_K_eV": 0.02}}, "agreement_between_methods": {"the_level_lies": {"in the gap's lower half": "HSE06, DD-r²SCAN and HISS", "outside the gap": "r²SCAN"}, "the_lower_barrier_on_the_curves_is": {"the hole's": "HSE06, DD-r²SCAN, HISS and r²SCAN"}, "the_electron's_capture_is": {"inverted": "HSE06, DD-r²SCAN, HISS and r²SCAN"}, "the_hole's_capture_is": {"not inverted": "HSE06, HISS and r²SCAN", "inverted": "DD-r²SCAN"}, "range_of_λ_among_the_hybrids_as_percent_of_its_mean": 20}, "atoms_in_HSE06": {"orbital_that_takes_the_carrier": "By Löwdin's projections at x = 0.5 and one k-point, which can make like atoms differ, it has 59% on Tc1 (mostly d), and 3% on the half of the atoms that is furthest from the defect.", "bonds_and_near_distances_that_change_most_Å_from_+2_to_+1": ["In6–P1 2.673 → 2.623", "In5–P1 2.673 → 2.624", "In2–P4 2.667 → 2.621", "In1–P3 2.667 → 2.622", "In3–P2 2.666 → 2.621", "In4–P3 2.666 → 2.621"], "columns": "atom | place at x = 0, in Å from the defect's middle | move to x = 1, in Å | moments at x = 0 and 1, in μB | Bader charges likewise", "nearest_atoms": ["Tc1 | 0.00 0.00 0.00 | 0.00 0.00 0.00 | 1.32 0.72 | 0.64 0.61", "P1 | -1.33 1.33 -1.33 | -0.01 0.02 -0.01 | 0.04 0.01 | -0.79 -0.82", "P2 | 1.33 1.34 1.33 | 0.00 0.01 0.00 | 0.03 0.01 | -0.80 -0.82", "P3 | 1.33 -1.33 -1.34 | 0.00 -0.01 0.00 | 0.03 0.01 | -0.80 -0.82", "P4 | -1.34 -1.33 1.33 | 0.00 -0.01 0.00 | 0.03 0.01 | -0.80 -0.82", "In1 | 2.94 -2.94 0.04 | -0.02 0.02 -0.02 | 0.02 0.01 | 0.98 0.97", "In2 | 0.04 -2.94 2.94 | -0.02 0.02 -0.02 | 0.02 0.01 | 0.98 0.97", "In3 | -0.05 2.96 2.94 | 0.02 -0.02 -0.02 | 0.02 0.01 | 0.98 0.97", "In4 | -0.05 -2.94 -2.96 | 0.02 0.02 0.02 | 0.02 0.01 | 0.98 0.97", "In5 | -2.95 2.95 0.04 | 0.02 -0.02 -0.02 | 0.03 0.01 | 0.98 0.97", "In6 | 0.04 2.95 -2.95 | -0.02 -0.02 0.02 | 0.03 0.01 | 0.98 0.97"]}, "curves_in_HSE06": {"columns": "x | Q in u½Å | the cell's energy in eV above its own minimum, of Tc_In(+2) | of Tc_In(+1). Brackets mark a point that the curve leaves out, as one charge's electrons are changing their state there or before it, and a dash one that wasn't obtained.", "points": ["-6.31 | -9.09 | 2.580 | –", "-4.51 | -6.50 | 1.382 | –", "-2.87 | -4.13 | 0.584 | –", "-1.34 | -1.93 | 0.133 | (0.422)", "0.00 | 0.00 | 0.000 | 0.084", "0.25 | 0.36 | 0.005 | 0.048", "0.50 | 0.72 | 0.020 | 0.021", "0.75 | 1.08 | 0.044 | 0.005", "1.00 | 1.44 | 0.079 | 0.000", "2.27 | 3.27 | 0.423 | 0.148", "3.54 | 5.10 | 1.067 | 0.617", "4.78 | 6.88 | 2.009 | 1.418", "6.02 | 8.67 | (3.275) | 2.620"]}, "host_crystal": {"primitive_cell_Å": ["2.9534 -2.9534 0.0000", "-2.9534 0.0000 -2.9533", "2.9534 2.9534 0.0000"], "supercell_matrix": [[-3, -6, -3], [-3, 0, 3], [-3, 0, -3]], "nearest_image_Å": 17.7, "means_over_directions_in_r²SCAN": {"optical_permittivity": 9.74, "static_permittivity": 12.7, "mean_longitudinal_optical_phonon_meV": 42}, "masses_of_one_band_and_valley_in_HSE06": {"electron": {"density_of_states": 0.081, "harmonic_mean": 0.081}, "hole": {"density_of_states": 0.68, "harmonic_mean": 0.17}}}, "notes_on_the_results": {"notes_with_values_in_HSE06_unless_they_name_another_method": ["In r²SCAN the level lies outside the gap, so one of the two charges would give up its carrier to a band.", "In this host bonds that should be equal can come out slightly unequal. "]}, "run_times": ["HSE06 relaxation and search for lower electronic states in our DFT code, 3 runs (216 atoms): 39 to 159 s each on one H100.", "HSE06 in our DFT code: both charges' relaxations, the points of both curves, and the searches for lower electronic states (216 atoms): 601 s on one H100.", "HSE06 relaxation of the perfect supercell, and band edges in the primitive cell, in our DFT code (216 atoms): 14 s on one H100.", "HSE06 electron–phonon couplings with the band edges in our DFT code (216 atoms): 386 s on one H100.", "DD-r²SCAN in our DFT code: both charges' relaxations, the points of both curves, and the searches for lower electronic states (216 atoms): 1,075 s on one H100.", "DD-r²SCAN relaxation of the perfect supercell, and band edges in the primitive cell, in our DFT code (216 atoms): 17 s on one H100.", "HISS in our DFT code: both charges' relaxations, the points of both curves, and the searches for lower electronic states (216 atoms): 952 s on one H100.", "HISS relaxation of the perfect supercell, and band edges in the primitive cell, in our DFT code (216 atoms): 26 s on one H100.", "r²SCAN in our DFT code: both charges' relaxations, the points of both curves, and the searches for lower electronic states (216 atoms): 4,766 s on 32 vCPUs (AMD EPYC 9755).", "r²SCAN relaxation of the perfect supercell, and band edges in the primitive cell, in our DFT code (216 atoms): 219 s on 32 vCPUs (Intel Xeon)."]}